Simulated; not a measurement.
{"film": "TiSi2", "face": "C49-TiSi₂(021)", "precursor": "Ti(N(CH3)2)2Cl2", "co_reactants": ["SiH3Cl"], "about": "A calculated cycle of thermal atomic layer deposition (ALD), in growth on one face of the film itself, so it says nothing of nucleation on another material. Its values are calculated, and use a measurement only where they say so. The precursor and the process may never have been tried, and volatility wasn't calculated. * marks an adsorbed species, (g) a gas and (s) a solid. Formulas show which atoms are joined, and no multiple bonds.", "caveat": "In rev-vdW-DF2's tests of this slab with Cl, CO and an adatom, a finer k-mesh than the energies' moved an energy of adsorption by up to 0.010 eV (0.7%), a wider cell (where the site was the same) by 0.01 eV (0.8%), and more held layers by 0.04 eV (3.3%), where the percentages are of those energies' mean size. By rev-vdW-DF2's static energies this ending would take up more Si even at the film's Si-poor limit, so a lone fragment here binds to a face that would probably be partly covered. The solid TiSi2 of a cycle's reactions is the usual form, against which this one's static energy is -0.015 eV an atom in rev-vdW-DF2. The film is taken to be this form of the crystal, though it may grow in another, or be amorphous.", "series": ["Thermal ALD on C49-TiSi₂(021) with SiH3Cl, in which the metal's precursor changes", "Thermal ALD on C49-TiSi₂(021) from Ti(N(CH3)2)2Cl2, in which the co-reactant changes", "Thermal ALD from Ti(N(CH3)2)2Cl2 and SiH3Cl, in which the film or its face changes"], "conditions": "Ti(N(CH3)2)2Cl2 at 10 Pa for 2 s, then SiH3Cl at 100 Pa for 10 s, each followed by 5 s in vacuum.", "method": {"slab": "The slab was cut from the crystal at rev-vdW-DF2's lattice (a = 3.537, b = 13.585, c = 3.572 Å), and is 8.6 Å thick, with its lowest 56% of atoms held and Si outermost. In rev-vdW-DF2 it had the lowest surface energy, by only 0.1%, of 34 endings of 9 low-index faces that aren't polar, each in its smallest cell, at chemical potentials midway between those of the film's equilibria with its two neighbouring solids.", "dft": "Plane-wave PAW DFT in our DFT code. Each adsorbed fragment and each step was calculated alone on a slab about 11 to 14 Å wide. Learned potentials proposed poses and paths, and rev-vdW-DF2 gave the structures and the adsorbates' harmonic vibrations. r²SCAN+rVV10, optB88-vdW and RPBE are single points on those. optB88-vdW is close kin to rev-vdW-DF2, so their agreement shows little. RPBE has no dispersion, and can leave a molecule unbound on those structures, which acts as a false barrier to its landing, so its kinetics means little for bulky precursors.", "network": "The steps were listed by rule: the loss of each ligand, the scissions of small fragments, chosen transfers of H and of ligands, and the ways to volatile products. A step outside that list may be faster. A metal complex or silane that any of our cycles doses is taken only in the pose in which it lands, even where a step makes it on the face. Some have a form that is lower by 0.2 to about 2 eV, so such a step can be far too slow. A larger ligand breaks down only by the one or two routes that a rough search with the learned potential PET-MAD found easiest, and takes H in one order. That choice matters: for one Ru precursor, adding other cycles' carbon fragments cut the growth 7 to 600 times, and the precursor's own deposition thousands of times.", "rates": "Harmonic transition-state theory, on the adsorbates' own modes less a saddle's lowest, with those under 50 cm⁻¹ raised to that, and ideal gases with their full entropy. There's no tunnelling, and equivalent paths count once. Diffusion and a molecule's landing in its adsorbed state are assumed to have no barrier. An atom joins or leaves a solid, with no barrier, as a bare adatom. On a flat face a lone one usually lies well above the solid, so the last ligand may leave more easily at a real step or island. A metal atom can also do so with one of the face's O, as at a kink, and in a further run with one halogen. Either can give etching, which may or may not be real. Where DFT's layers of a compound film's own elements, or of Al or Zn, gather into islands, atoms also pass straight between those and the solids, which can speed etching as well as growth, though a step's values are a lone adatom's. Other atoms first have to leave theirs.", "simulation": "Our own mean-field rate equations, with 15 sites a nm² and nothing fitted to measurements, ran from the clean face for up to 100 cycles. Residues can go on building up for thousands, so even a growth that isn't marked as still changing may later fall, or stop. By-products never return, one with a metal, Si or B but no C or H leaves no faster than its vapour pressure in that functional allows (where it isn't also a reactant, and the calculated solids and 100 Pa of O2 can make it up; RPBE's is often many powers of ten above the others', and can give false etching), and the face keeps its structure. In a cycle, residues stay on top and block the face, and a solid that their chemical potentials favour is only noted. The precursor was also run by itself, on the steps that all its cycles on this face share, and once more with its metal's carbides, nitrides, oxides and phosphides free to grow and one atomic layer of the film within reach. Any carbon of its own can also become graphite, with no barrier, in a third such run, and in no other. In those three its own O, and its N except on a nitride, are crowded as its other fragments are. No other solid has a surface of its own, so the model can miss the growth of an oxide that ends a real window. The cycles ended sooner only where they repeated exactly, or were very slow to integrate. Any others are marked as still changing if their deposit varied by over 5% plus 0.005 atoms a nm² in the last 30, unless they swing. A swing's mean can depend on the time steps. The metal and each calculated compound of the film's two elements can grow, with no barrier to nucleation or to mixing, though a bare metal atom reaches a compound only through its pure solid, and one atomic layer of the earlier film can react in each cycle, or in the whole of a reactant's run by itself. Many windows rest on that depth. Si or B that nothing takes up stays adsorbed, so its dose limits itself by assumption. Bare foreign adatoms that are under 1e-20 a site name no solid, unless the face also holds islands of them, or bare carbon chains.", "crowding": "A fragment's binding weakens as in DFT's layers of it, or of one with the same two or more atoms other than H, and steeply beyond the densest, which a small cell can make too sharp for a large ligand. Any other, and NH3, is raised by the layer's spreading pressure times its van der Waals footprint, and if it's volatile by at most its binding. Any attraction in DFT's layers is left out, unless single atoms gather into islands. A gas with a calculated vapour pressure counts as volatile above 1e-4 Pa, a sharp switch that can itself start or stop the growth. Only this cycle's own layers lend their curves, so another cycle on this face may crowd the same fragment differently. A molecule that may lie on top of the layer takes almost no room, so one that evaporates slowly can pile up past a layer. A metal complex's saddle is raised as its reactants are, and any other by the mean of its two sides. There are no hydrogen bonds between unlike species, so NH3 and H2O are hindered too much. In 5678 of our rev-vdW-DF2 calculations of a fragment or a saddle in a layer of another, made after this rule was chosen, the mean rise was 0.52 eV, and 0.80 eV by this rule, whose mean error was 0.50 eV (77% of the rises' mean size). 40% of those layers were of O, CO, Cl or F, and 75% on pure metals. A full layer can jam, since a step's products need their whole size in it, which can give a false lack of growth. Growth can be very sensitive to those sizes: making one residue 7% smaller cut one cycle's a hundredfold, and giving fragments that differ only in H their own sizes, in place of one, moved some onsets by over 200 K, in several functionals alike. The model also assumes that H crowds only H, that bare metal atoms crowd only each other, that a co-reactant's own O, N, halogen, Si, B, Al or Zn species crowd only each other (but for O beside a halide or oxide precursor), and that all the rest crowd each other. In DFT's layers those groups do crowd each other. The assumption stands in for a real layer's defects and for reactions on top of it, so the groups' amounts can add up to more than a real face holds. One further run has a single group. Where a layer was calculated in two cells, and its lone fragment binds more strongly in the wider one than in the narrower, that gain is left out, as is any smaller repulsion."}, "checks_against_measurements": ["This model missed our pass mark against published processes (70% of each outcome right, and temperatures within 50 K, better than guessing their median and 75% in order). So did an earlier version, whose cases guided its changes. It ran at its own doses, on flat faces, and is fitted to no case, but wasn't built blind to any. Growth counted, self-limited or not, at any temperature that the paper tried, unless one foreign solid stayed favoured. The figures are rev-vdW-DF2's. Its new cases are too few for a pass. Of 6 processes that grew the metal, it grew it in 3, but all of those are just old cases with one more dose. In 6 that grew an oxide or a nitride, it grew no metal, but nothing else either. For 7 precursors, its temperatures of decomposition were a mean 219 K from the published ones (42% of the absolute temperature; +162 K with its sign), or 120 K (23%; +40 K) if their carbon can become graphite, against 85 K for guessing their median. Many of the published ones are only upper bounds, and one is disputed. On the old cases, which are no test of the changes, it grew the metal in 19 of the 24 that did (RPBE in 4, and rev-vdW-DF2 in 2 if every adsorbate crowds every other), and wrongly in 3 of the 11 that didn't. It was off by 78 K (16%; +58 K) in 18 lowest reported temperatures of growth, against 47 K for guessing, and by 267 K (50%; +255 K) in 8 of decomposition, or 126 K (24%; +37 K) with graphite, against 86 K. Temperatures outside 50 to 650 °C count as those ends, and without graphite 9 of the 15 precursors didn't decompose below 650 °C. Most of the processes that grew the metal burn the ligands of Ru, Rh or Ir, and none confirms the model's growth from a chloride, or of a silicide or an aluminide.", "The model also missed our pass mark on published processes for Co, Cu, Ni, Pt, W and four nitrides, with no silicide or aluminide among them. They were listed beforehand, but the model was then changed after runs on closely related cycles, and a few weren't calculated. In rev-vdW-DF2 it grew the metal in 13 of 15 that did (7 if every adsorbate crowds every other, and 4 in RPBE), though two of those were only a Cu precursor's own decomposition. The count stayed at 13 until more of nitrogen's steps were added, which made it 14, but that came after these results had been seen, so the gain is no test. It grew the metal in just 2 of 12 more that had been set aside as poorer tests. It grew a conducting nitride in 2 of 10 that did, and only from 450 °C. Of 28 that gave an oxide, another nitride or nothing, it wrongly grew the conductor in 11 (4 with that crowding), and nothing in 14. With O₂ or O₃ as the only co-reactant, all 12 processes of Co, Cu, Ni and W really gave oxides, but it gave the metal in 7. It was off by a mean 122 K (23% of the absolute temperature; +89 K with its sign) in 11 lowest reported temperatures of growth, most of all on the nitrides, against 79 K for guessing their median. In 11 temperatures of decomposition, many only bounds and none on Cu or Ni, it was off by 264 K (51%; +264 K), or 135 K (26%; +84 K) with graphite, against 66 K. Those figures count as 650 °C the 2 that didn't grow below that, and the 7 that didn't decompose (1 with graphite).", "Against the tabulated enthalpies of 26 whole reactions of 12 precursors (halides, carbonyls and RuO₄), for each molecule of precursor, the mean absolute error was 1.57 eV (47% of the mean size) in rev-vdW-DF2, 1.59 (47%) in r²SCAN+rVV10, 1.94 (57%) in optB88-vdW and 1.76 (52%) in RPBE. Every one was too far uphill in every method, so the methods' spread doesn't show this error. VASP repeated three of them in all but RPBE, and was a further 0.05 to 0.36 eV uphill (2% to 13% of the error). In rev-vdW-DF2, 93 differences between them of over 0.3 eV (5.1 on average) were 15% off, and 95% had the right sign. So rev-vdW-DF2 missed our pass mark (0.5 eV and 15%). For 3 that burn two precursors' ligands, the mean absolute error was 5.53 eV (8.9% of the mean size) in rev-vdW-DF2, 4.46 (7.1%) in r²SCAN+rVV10, 5.67 (9.1%) in optB88-vdW and 4.88 (7.8%) in RPBE. So rev-vdW-DF2 missed our pass mark (the same).", "Against 15 barriers of small molecules on Ru, Rh, Ir and NiAl, derived from measurements (three are those of functionals that match molecular beams, one of them RPBE), the mean absolute error was 0.41 eV (46% of the mean size) in rev-vdW-DF2, 0.50 (55%) in r²SCAN+rVV10, 0.35 (39%) in optB88-vdW and 0.16 (18%) in RPBE. On average rev-vdW-DF2 put the 7 from the gas 0.56 eV (77%) too low, the 5 splittings on the surface 0.29 eV (31%) too low and the 3 recombinations 0.28 eV (22%) too high. In rev-vdW-DF2, 29 differences between them of over 0.2 eV (0.87 on average) were 58% off, and 86% had the right sign. So rev-vdW-DF2 missed our pass mark (0.2 eV and 25%, with differences under 50% off and 85% right in sign). RPBE met it. Trends between faces are barely tested. No measured case had a halogen, a precursor or a large ligand, or was on Mo or a silicide.", "Against 9 binding energies of H, O and small molecules on Ru, Rh and Ir, derived from measurements, the mean absolute error was 0.33 eV (29% of the mean size) in rev-vdW-DF2, 0.49 (43%) in r²SCAN+rVV10, 0.33 (29%) in optB88-vdW and 0.29 (25%) in RPBE. In rev-vdW-DF2, all of them were too strong. RPBE's error is mostly that of NH₃ and two alkanes, which it binds too weakly or not at all. In rev-vdW-DF2, 7 differences between them of over 0.2 eV (0.61 on average) were 25% off, and 100% had the right sign. So rev-vdW-DF2 missed our pass mark (0.2 eV and 25%, with differences under 50% off and 85% right in sign). Trends between faces are barely tested. No measured case had a halogen, a precursor or a large ligand, or was on Mo or a compound."], "this_network": {"fragments": 79, "steps": {"with a saddle": 126, "with no saddle on their lowest proposed path": 3, "with an estimated top": 2, "dropped, since a fragment of theirs falls apart by itself": 1}, "layers": 18}, "how_steps_are_given": "Each functional's list is the reaction energy and the barrier (electronic, in eV), and log10 of the rate constant per second at 200, 300 and 400 °C. All are for the bare face, and count from reactants that lie apart, so crowding changes them. A rate is the constant times each reactant's coverage, and a landing's is for one site at its dose's pressure. The bonds and the prefactor are rev-vdW-DF2's, and the prefactor goes with the electronic barrier at 300 °C. The lists of fastest steps rank only scissions, chosen transfers and desorption, and not additions or most other reverse steps, which may be faster.", "cycle": {"simulation": "rev-vdW-DF2's at 400 °C", "outcome": "self-limited growth, with solid SiC favoured; the precursor by itself deposits more if its residues can form TiC", "its last cycle's balance for each Ti atom, to two figures, without traces but with side reactions, which an endless supply of gas can make huge": "Ti(N(CH3)2)2Cl2(g) + 6 SiH3Cl(g) → TiSi2(s) + 2 CH3NCH2(g) + 4 SiCl2(g) + 10 H2(g)", "route": "One closed route along that cycle's net flows, for one unit of TiSi2. Others run beside it, so its net reaction needn't be the balance.", "net": {"reaction": "Ti(N(CH3)2)2Cl2(g) + 6 SiH3Cl(g) → TiSi2(s) + 2 CH3NCH2(g) + 4 SiCl2(g) + 10 H2(g)", "electronic energy, and free energy at 200, 300 and 400 °C with each gas at 1 bar, in eV": {"rev-vdW-DF2": [7.83, 1.69, 0.59, -0.53], "r²SCAN+rVV10": [9.72, 3.57, 2.47, 1.35], "optB88-vdW": [8.38, 2.24, 1.13, 0.02], "RPBE": [7.79, 1.65, 0.55, -0.57]}, "agreement": "The functionals agree on the sign at 300 °C, where they differ by up to 1.92 eV, or 162% of its mean size.", "by_other_methods": {"about": "Enthalpy at 298 K, partly from measurement. The gases and the solid's free atoms are in each method, in Gaussians, with rev-vdW-DF2's vibrations. The atoms condense by their elements' measured enthalpies of sublimation (CRC Handbook, 2000), and a compound forms from its elements in rev-vdW-DF2. It has no spin–orbit coupling, whose lowering of a heavy atom would put deposition further downhill. No rate or simulation uses it. Against the tabulated enthalpies of 12 reductions of gaseous halides and oxides by H₂, the mean absolute error was 0.46 eV (20% of the mean size) in ωB97M-V, 0.55 (23%) in ωB97M(2) and 0.35 (15%) in CCSD(T). So ωB97M-V missed our pass mark (0.5 eV and 15%). On the 26 reactions by which the slabs' methods were checked, the mean absolute error was 0.72 eV (21% of the mean size) in ωB97M-V, 0.85 (25%) in ωB97M(2) and 0.32 (9.4%) in CCSD(T). On the 3 that burn ligands, the mean absolute error was 1.68 eV (2.7% of the mean size) in ωB97M-V, 1.68 (2.7%) in ωB97M(2) and 0.32 (2.1%) in CCSD(T) (on the 1 that gave a value). No scored case had Rh or Ir.", "enthalpy_at_25_°C_eV": {"CCSD(T)": 7.76, "ωB97M-V": 7.01, "ωB97M(2)": 7.76}}}, "doses": [{"dose": "Ti(N(CH3)2)2Cl2", "sum": "Ti(N(CH3)2)2Cl2(g) + 3 Si* → TiSi2(s) + 2 CH3NCH2(g) + SiCl2(g) + H2(g)", "steps": [{"step": "Ti(N(CH3)2)2Cl2(g) → Ti(N(CH3)2)2Cl2*", "rev-vdW-DF2": [-1.69, 0.0, 3.7, 3.7, 3.7], "r²SCAN+rVV10": [-1.89, 0.0, 3.7, 3.7, 3.7], "optB88-vdW": [-1.66, 0.0, 3.7, 3.7, 3.7], "RPBE": [0.32, 0.32, -8.6, -7.8, -7.1]}, {"step": "Ti(N(CH3)2)2Cl2* → Ti(N(CH3)2)2Cl* + Cl*", "note": "Its lowest proposed path had no saddle. Any further barrier is the height of a pose on that path over the lowest one.", "rev-vdW-DF2": [-0.4, 10.8, 11.0, 11.2], "r²SCAN+rVV10": [-0.47, 0.03, 11.9, 11.9, 12.0], "optB88-vdW": [-0.37, 10.8, 11.0, 11.2], "RPBE": [-0.34, 0.27, 9.3, 9.8, 10.2], "log10_prefactor": 12.2}, {"step": "Ti(N(CH3)2)2Cl* → Ti(N(CH3)2)Cl* + N(CH3)2*", "rev-vdW-DF2": [-0.55, 0.1, 12.1, 12.3, 12.4], "r²SCAN+rVV10": [-0.56, 0.1, 12.0, 12.2, 12.3], "optB88-vdW": [-0.48, 0.1, 12.0, 12.2, 12.3], "RPBE": [-0.43, 0.02, 12.8, 12.9, 12.9], "bonds_at_the_saddle": "Ti–N 2.88 Å", "log10_prefactor": 13.1}, {"step": "Ti(N(CH3)2)Cl* → TiCl* + N(CH3)2*", "rev-vdW-DF2": [-0.22, 0.29, 10.2, 10.7, 11.1], "r²SCAN+rVV10": [-0.21, 0.31, 9.9, 10.5, 10.9], "optB88-vdW": [-0.2, 0.27, 10.4, 10.9, 11.2], "RPBE": [-0.23, 0.0, 13.0, 13.1, 13.1], "bonds_at_the_saddle": "Ti–N 3.05 Å", "log10_prefactor": 13.3}, {"step": "N(CH3)2* → CH3NCH2* + H*", "times": "2", "rev-vdW-DF2": [0.35, 1.37, -0.1, 2.2, 3.8], "r²SCAN+rVV10": [0.28, 1.45, -0.9, 1.5, 3.2], "optB88-vdW": [0.37, 1.43, -0.6, 1.8, 3.4], "RPBE": [0.43, 1.5, -1.4, 1.1, 2.9], "bonds_at_the_saddle": "C–H 1.55 Å", "log10_prefactor": 14.3}, {"step": "CH3NCH2* → CH3NCH2(g)", "times": "2", "rev-vdW-DF2": [1.69, 1.69, 0.9, 3.8, 5.9], "r²SCAN+rVV10": [1.88, 1.88, -1.1, 2.2, 4.5], "optB88-vdW": [1.67, 1.67, 1.1, 4.0, 6.1], "RPBE": [0.7, 0.7, 11.4, 12.5, 13.1], "log10_prefactor": 18.7}, {"step": "TiCl* → Ti* + Cl*", "rev-vdW-DF2": [0.67, 1.21, -0.9, 1.4, 2.9], "r²SCAN+rVV10": [0.66, 1.35, -2.4, 0.1, 1.9], "optB88-vdW": [0.74, 1.2, -0.8, 1.4, 3.0], "RPBE": [0.89, 1.53, -4.3, -1.5, 0.5], "bonds_at_the_saddle": "Ti–Cl 2.95 Å", "log10_prefactor": 12.0}, {"step": "Cl* + Si* → SiCl*", "rev-vdW-DF2": [0.18, 0.89, 3.2, 4.9, 6.0], "r²SCAN+rVV10": [0.22, 1.03, 1.7, 3.6, 4.9], "optB88-vdW": [0.23, 0.97, 2.3, 4.1, 5.4], "RPBE": [-0.05, 0.72, 5.0, 6.3, 7.2], "bonds_at_the_saddle": "Si–Cl 2.57 Å", "log10_prefactor": 12.7}, {"step": "SiCl* + Cl* → SiCl2*", "rev-vdW-DF2": [0.72, 1.12, 0.7, 2.8, 4.3], "r²SCAN+rVV10": [0.73, 1.32, -1.5, 1.0, 2.7], "optB88-vdW": [0.6, 1.06, 1.4, 3.3, 4.7], "RPBE": [0.56, 1.22, -0.4, 1.9, 3.5], "bonds_at_the_saddle": "Si–Cl 2.38 Å", "log10_prefactor": 12.6}, {"step": "SiCl2* → SiCl2(g)", "rev-vdW-DF2": [2.13, 2.13, -4.8, -1.1, 1.5], "r²SCAN+rVV10": [2.53, 2.53, -9.1, -4.6, -1.5], "optB88-vdW": [2.08, 2.08, -4.3, -0.7, 1.9], "RPBE": [1.49, 1.49, 2.0, 4.5, 6.3], "log10_prefactor": 17.6}, {"step": "2 H* → H2*", "note": "Its top is the highest of several saddles.", "rev-vdW-DF2": [0.77, 0.95, 3.6, 5.5, 6.8], "r²SCAN+rVV10": [0.99, 1.16, 1.5, 3.7, 5.3], "optB88-vdW": [0.72, 0.92, 4.0, 5.9, 7.1], "RPBE": [0.57, 0.84, 4.9, 6.5, 7.7], "bonds_at_the_saddle": "H–H 0.77 Å", "log10_prefactor": 13.9}, {"step": "H2* → H2(g)", "rev-vdW-DF2": [0.05, 0.05, 11.1, 11.0, 11.0], "r²SCAN+rVV10": [0.04, 0.04, 11.2, 11.1, 11.0], "optB88-vdW": [0.06, 0.06, 11.0, 10.9, 10.9], "RPBE": [-0.01, 0.0, 11.7, 11.5, 11.4], "log10_prefactor": 11.5}, {"step": "Ti* → Ti(s)", "reaction_energy_eV": {"rev-vdW-DF2": 0.47, "r²SCAN+rVV10": 0.6, "optB88-vdW": 0.43, "RPBE": 0.49}}, {"step": "1/2 Ti(s) + Si* → 1/2 TiSi2(s)", "times": "2", "reaction_energy_eV": {"rev-vdW-DF2": -0.81, "r²SCAN+rVV10": -0.82, "optB88-vdW": -0.71, "RPBE": -0.78}}]}, {"dose": "SiH3Cl", "sum": "6 SiH3Cl(g) → 3 SiCl2(g) + 9 H2(g) + 3 Si*", "steps": [{"step": "SiH3Cl(g) → SiH3Cl*", "times": "6", "rev-vdW-DF2": [-0.41, 0.0, 5.0, 5.0, 4.9], "r²SCAN+rVV10": [-0.4, 0.0, 5.0, 5.0, 4.9], "optB88-vdW": [-0.39, 0.0, 5.0, 5.0, 4.9], "RPBE": [0.22, 0.22, -0.8, -0.2, 0.3]}, {"step": "SiH3Cl* → SiH2Cl* + H*", "times": "6", "rev-vdW-DF2": [-0.99, 0.14, 11.4, 11.5, 11.6], "r²SCAN+rVV10": [-1.17, 0.14, 11.3, 11.5, 11.6], "optB88-vdW": [-0.94, 0.19, 10.8, 11.1, 11.3], "RPBE": [-0.86, 0.23, 10.4, 10.7, 11.0], "bonds_at_the_saddle": "Si–H 1.75 Å", "log10_prefactor": 12.7}, {"step": "SiH2Cl* → SiHCl* + H*", "times": "6", "rev-vdW-DF2": [-0.15, 0.53, 8.1, 9.0, 9.6], "r²SCAN+rVV10": [-0.27, 0.63, 7.1, 8.2, 8.9], "optB88-vdW": [-0.11, 0.55, 7.9, 8.8, 9.5], "RPBE": [-0.19, 0.59, 7.5, 8.5, 9.2], "bonds_at_the_saddle": "Si–H 2.23 Å", "log10_prefactor": 13.7}, {"step": "SiHCl* → SiCl* + H*", "times": "6", "rev-vdW-DF2": [-0.48, 0.24, 11.1, 11.5, 11.7], "r²SCAN+rVV10": [-0.5, 0.36, 9.9, 10.5, 10.9], "optB88-vdW": [-0.36, 0.36, 9.8, 10.4, 10.8], "RPBE": [-0.42, 0.31, 10.4, 10.9, 11.2], "bonds_at_the_saddle": "Si–H 2.17 Å", "log10_prefactor": 13.6}, {"step": "SiCl* → Cl* + Si*", "times": "3", "rev-vdW-DF2": [-0.18, 0.71, 5.0, 6.3, 7.2], "r²SCAN+rVV10": [-0.22, 0.82, 3.9, 5.4, 6.4], "optB88-vdW": [-0.23, 0.74, 4.7, 6.0, 7.0], "RPBE": [0.05, 0.78, 4.3, 5.7, 6.7], "bonds_at_the_saddle": "Si–Cl 2.57 Å", "log10_prefactor": 12.6}, {"step": "SiCl* + Cl* → SiCl2*", "times": "3", "values": "as above"}, {"step": "SiCl2* → SiCl2(g)", "times": "3", "values": "as above"}, {"step": "2 H* → H2*", "times": "9", "values": "as above"}, {"step": "H2* → H2(g)", "times": "9", "values": "as above"}]}]}, "competing_reactions": {"fastest_steps_of_each_reactant_and_ligand": {"Ti(N(CH3)2)2Cl2*": [{"step": "Ti(N(CH3)2)2Cl2* → Ti(N(CH3)2)2Cl* + Cl*", "values": "as above"}, {"step": "Ti(N(CH3)2)2Cl2* → Ti(N(CH3)2)Cl2* + N(CH3)2*", "rev-vdW-DF2": [-0.36, 0.43, 8.3, 9.1, 9.7], "r²SCAN+rVV10": [-0.37, 0.46, 7.9, 8.8, 9.4], "optB88-vdW": [-0.39, 0.38, 8.8, 9.5, 10.0], "RPBE": [-0.53, 0.41, 8.5, 9.3, 9.8], "bonds_at_the_saddle": "Ti–N 3.33 Å", "log10_prefactor": 12.9}, {"step": "Ti(N(CH3)2)2Cl2* + Si* → Ti(N(CH3)2)2Cl* + SiCl*", "rev-vdW-DF2": [-0.22, 0.52, 6.4, 7.3, 8.0], "r²SCAN+rVV10": [-0.25, 0.61, 5.5, 6.6, 7.4], "optB88-vdW": [-0.14, 0.58, 5.8, 6.9, 7.6], "RPBE": [-0.39, 0.55, 6.2, 7.2, 7.9], "bonds_at_the_saddle": "Ti–Cl 2.37 Å, Cl–Si 2.78 Å", "log10_prefactor": 12.0}, {"step": "Ti(N(CH3)2)2Cl2* → Ti(N(CH3)2)2Cl2(g)", "rev-vdW-DF2": [1.69, 1.69, 4.0, 6.9, 8.9], "r²SCAN+rVV10": [1.89, 1.89, 1.8, 5.1, 7.4], "optB88-vdW": [1.66, 1.66, 4.2, 7.1, 9.1], "RPBE": [-0.32, 0.0, 13.0, 13.1, 13.1], "log10_prefactor": 21.7}], "SiH3Cl*": [{"step": "SiH3Cl* → SiH3Cl(g)", "rev-vdW-DF2": [0.41, 0.41, 12.1, 12.7, 13.1], "r²SCAN+rVV10": [0.4, 0.4, 12.1, 12.7, 13.1], "optB88-vdW": [0.39, 0.39, 12.3, 12.8, 13.1], "RPBE": [-0.22, 0.0, 13.0, 13.1, 13.1], "log10_prefactor": 16.2}, {"step": "SiH3Cl* → SiH3* + Cl*", "note": "In DFT further bonds parted beyond its top.", "rev-vdW-DF2": [-1.29, 0.07, 11.9, 11.9, 11.9], "r²SCAN+rVV10": [-1.44, 0.1, 11.5, 11.6, 11.7], "optB88-vdW": [-1.24, 0.14, 11.1, 11.2, 11.3], "RPBE": [-1.02, 0.17, 10.7, 10.9, 11.1], "bonds_at_the_saddle": "Si–Cl 2.23 Å", "log10_prefactor": 12.5}, {"step": "SiH3Cl* → SiH2Cl* + H*", "values": "as above"}], "N(CH3)2*": [{"step": "N(CH3)2* → CH3NCH2* + H*", "values": "as above"}]}, "the_precursor_alone": {"about": "One dose and purge of the precursor on the clean face at 400 °C, in rev-vdW-DF2's simulation.", "gases_given_off_less_taken_up_per_nm2": {"H2(g)": 6.6, "CH3NCH2(g)": 6.5, "Ti(N(CH3)2)2Cl2(g)": -3.8, "TiCl4(g)": 1.6, "TiCl3(g)": 0.18}, "left_on_each_nm2": {"Si*": 3.5, "C*": 2.3, "N*": 1.1, "TiCl*": 0.43}, "one_of_its_routes": "1/2 TiSi2(s) + Ti(N(CH3)2)2Cl2(g) → TiSi(s) + 1/2 TiCl4(g) + 2 CH3NCH2(g) + H2(g)", "steps": [{"step": "Ti(N(CH3)2)2Cl2(g) → Ti(N(CH3)2)2Cl2*", "values": "as above"}, {"step": "Ti(N(CH3)2)2Cl2* → Ti(N(CH3)2)2Cl* + Cl*", "values": "as above"}, {"step": "Ti(N(CH3)2)2Cl* → Ti(N(CH3)2)Cl* + N(CH3)2*", "values": "as above"}, {"step": "Ti(N(CH3)2)Cl* → Ti(N(CH3)2)* + Cl*", "rev-vdW-DF2": [0.22, 0.81, 5.2, 6.7, 7.7], "r²SCAN+rVV10": [0.25, 0.78, 5.6, 7.0, 8.0], "optB88-vdW": [0.25, 0.8, 5.4, 6.8, 7.8], "RPBE": [-0.03, 0.37, 10.0, 10.6, 11.1], "bonds_at_the_saddle": "Ti–Cl 3.12 Å", "log10_prefactor": 13.9}, {"step": "Ti(N(CH3)2)* → Ti(CH3NCH2)* + H*", "rev-vdW-DF2": [0.18, 0.99, 3.2, 4.8, 5.9], "r²SCAN+rVV10": [0.11, 1.05, 2.6, 4.3, 5.5], "optB88-vdW": [0.24, 1.05, 2.6, 4.3, 5.5], "RPBE": [0.33, 1.19, 1.1, 3.1, 4.5], "bonds_at_the_saddle": "C–H 1.79 Å", "log10_prefactor": 13.5}, {"step": "Ti(CH3NCH2)* → Ti* + CH3NCH2*", "rev-vdW-DF2": [0.4, 1.19, -0.5, 1.7, 3.2], "r²SCAN+rVV10": [0.37, 1.26, -1.2, 1.1, 2.8], "optB88-vdW": [0.44, 1.19, -0.5, 1.7, 3.2], "RPBE": [0.78, 1.58, -4.7, -1.7, 0.3], "bonds_at_the_saddle": "Ti–N 2.53 Å", "log10_prefactor": 12.2}, {"step": "N(CH3)2* → CH3NCH2* + H*", "values": "as above"}, {"step": "CH3NCH2* → CH3NCH2(g)", "times": "2", "values": "as above"}, {"step": "Ti* + Cl* → TiCl*", "times": "1/2", "rev-vdW-DF2": [-0.67, 0.54, 7.0, 8.0, 8.7], "r²SCAN+rVV10": [-0.66, 0.69, 5.4, 6.7, 7.6], "optB88-vdW": [-0.74, 0.46, 7.9, 8.7, 9.3], "RPBE": [-0.89, 0.64, 5.9, 7.1, 7.9], "bonds_at_the_saddle": "Ti–Cl 2.95 Å", "log10_prefactor": 12.8}, {"step": "TiCl* + Cl* → TiCl2*", "times": "1/2", "rev-vdW-DF2": [0.32, 0.61, 6.3, 7.5, 8.2], "r²SCAN+rVV10": [0.4, 0.54, 7.1, 8.1, 8.8], "optB88-vdW": [0.3, 0.57, 6.8, 7.8, 8.6], "RPBE": [0.35, 0.37, 8.9, 9.6, 10.1], "bonds_at_the_saddle": "Ti–Cl 3.16 Å", "log10_prefactor": 12.8}, {"step": "TiCl2* + Cl* → TiCl3*", "times": "1/2", "rev-vdW-DF2": [0.18, 0.63, 5.9, 7.1, 7.9], "r²SCAN+rVV10": [0.18, 0.71, 5.0, 6.3, 7.3], "optB88-vdW": [0.02, 0.45, 7.8, 8.6, 9.2], "RPBE": [0.4, 0.49, 7.4, 8.3, 9.0], "bonds_at_the_saddle": "Ti–Cl 3.35 Å", "log10_prefactor": 12.6}, {"step": "TiCl3* + Cl* → TiCl4*", "times": "1/2", "rev-vdW-DF2": [1.39, 1.39, -0.5, 2.0, 3.7], "r²SCAN+rVV10": [1.55, 1.55, -1.8, 0.9, 2.8], "optB88-vdW": [1.29, 1.31, -0.1, 2.3, 4.0], "RPBE": [0.34, 0.88, 4.5, 6.1, 7.2], "bonds_at_the_saddle": "Ti–Cl 2.37 Å", "log10_prefactor": 14.3}, {"step": "TiCl4* → TiCl4(g)", "times": "1/2", "rev-vdW-DF2": [0.44, 0.44, 11.6, 12.2, 12.6], "r²SCAN+rVV10": [0.45, 0.45, 11.5, 12.1, 12.5], "optB88-vdW": [0.56, 0.56, 10.3, 11.2, 11.7], "RPBE": [-0.24, 0.0, 13.0, 13.1, 13.1], "log10_prefactor": 16.1}, {"step": "2 H* → H2*", "values": "as above"}, {"step": "H2* → H2(g)", "values": "as above"}, {"step": "Ti* → Ti(s)", "times": "1/2", "values": "as above"}, {"step": "TiSi2(s) → TiSi(s) + Si*", "reaction_energy_eV": {"rev-vdW-DF2": 0.1, "r²SCAN+rVV10": 0.0, "optB88-vdW": -0.03, "RPBE": 0.07}}, {"step": "1/2 Ti(s) + Si* → 1/2 TiSi2(s)", "values": "as above"}]}, "by_thermodynamics": {"about": "Each reactant's most favourable overall reaction by itself or with the film, whatever its rate, among the calculated solids and this network's gases, by rev-vdW-DF2's free energy at 300 °C.", "Ti(N(CH3)2)2Cl2": {"reaction": "11/6 TiSi2(s) + Ti(N(CH3)2)2Cl2(g) → 11/3 SiC(s) + 1/3 TiC(s) + 2 TiN(s) + 1/2 TiCl4(g) + 6 H2(g)", "electronic energy, and free energy at 200, 300 and 400 °C with each gas at 1 bar, in eV": {"rev-vdW-DF2": [-4.0, -7.86, -8.39, -8.93], "r²SCAN+rVV10": [-4.29, -8.15, -8.68, -9.22], "optB88-vdW": [-4.66, -8.53, -9.05, -9.59], "RPBE": [-1.67, -5.54, -6.07, -6.61]}, "agreement": "The functionals agree on the sign at 300 °C, where they differ by up to 2.98 eV, or 37% of its mean size."}, "SiH3Cl": {"reaction": "1/4 TiSi2(s) + SiH3Cl(g) → 3/2 Si(s) + 1/4 TiCl4(g) + 3/2 H2(g)", "electronic energy, and free energy at 200, 300 and 400 °C with each gas at 1 bar, in eV": {"rev-vdW-DF2": [-0.28, -0.62, -0.68, -0.75], "r²SCAN+rVV10": [-0.23, -0.58, -0.64, -0.7], "optB88-vdW": [-0.35, -0.69, -0.76, -0.82], "RPBE": [-0.1, -0.44, -0.5, -0.57]}, "agreement": "The functionals agree on the sign at 300 °C, where they differ by up to 0.26 eV, or 40% of its mean size."}}, "decomposition_in_the_gas": {"method": "Single points in Gaussian bases in our DFT code, on PBE0-D3(BJ) structures, for the single steps that a search with the learned potential OrbMol-v2 found likeliest. Saddles have transition-state theory's rates, and bonds that break without one a ceiling, from rejoining at every collision. The rates are for 10 Pa of the vapour in 100 Pa of N2, and are forward ones alone, so less is lost where the products rejoin. Surfaces, chains and routes of several steps aren't counted, and can be far faster. Against 5 measured rates of silanes' and aluminium alkyls' eliminations at high pressure, the rates were off by a mean factor of 18.1 in ωB97M-V, 19.8 in PBE0-D3(BJ) and 86.0 in r²SCAN-D4. As free-energy barriers, in ωB97M-V, 8 differences between them of over 0.2 eV (0.68 on average) were 29% off, and 100% had the right sign. So ωB97M-V missed our pass mark (tenfold, with differences under 50% off and 85% right in sign). No transition metal's rate was checked, nor the slowing at low pressure. These rates aren't in the simulation.", "Ti(N(CH3)2)2Cl2": {"fastest_at_400_°C": "Ti(N(CH3)2)2Cl2 → Ti(CH3NCH2)Cl2 + HN(CH3)2", "log10 of the calculated channels' forward rate per second at 200, 300 and 400 °C": {"ωB97M-V": [-5.5, -2.4, -0.1], "PBE0-D3(BJ)": [-4.7, -1.2, 0.9], "r²SCAN-D4": [-6.1, -1.7, 0.5], "ωB97M(2)": [-5.4, -2.3, -0.1], "CCSD(T)": [-5.7, -2.2, 0.0]}}, "SiH3Cl": {"fastest_at_400_°C": "SiH3Cl → SiHCl + H2", "log10 of the calculated channels' forward rate per second at 200, 300 and 400 °C": {"ωB97M-V": [-16.1, -11.2, -7.7], "PBE0-D3(BJ)": [-14.9, -10.2, -6.9], "r²SCAN-D4": [-14.4, -9.8, -6.6], "ωB97M(2)": [-17.2, -12.1, -8.5], "CCSD(T)": [-16.5, -11.5, -8.0]}}}}, "simulated_growth": {"about": "Simulated every 25 °C. Growth is the metal's atoms a nm² in the last cycle, and counts from 0.15. It's unlimited, as in chemical vapour deposition, if it's over 30 or if a dose of the precursor by itself still deposits over a quarter as much after 200 to 1,900 s of it, on the shared steps, which lack any traps or routes that this cycle's add. That deposit may then still be changing, by tenfold or more. What one reactant deposits otherwise is named at about that share, and etching is a net loss of the metal. Such rates assume an endless supply of gas. Self-limited growth needn't be saturated, since the cycle may clear the residues that stop a reactant by itself. A window is where growth is self-limited, the metal's share of the deposit is within 9 at.% of the film's, the precursor doesn't go on depositing with its residues, and no foreign solid is named. One is named only if it's favoured at the end of every dose (in unlimited growth, of the precursor's), among the elements and the incomplete set of compounds, nearly all binary, that were calculated. The face also has to hold over one atom a nm² of each of its foreign elements, even if only in whole ligands, so a solid may be favoured within a window too. Of several, the one that gains most for each of its atoms is named, though another may be more stable. All four functionals put every checked deposition from a halide, a carbonyl or RuO4 too far uphill, by about half of its enthalpy's mean size, so a lack of growth, or etching, may be false even where they agree.", "doubt": "Any metal from the precursor by itself grows at this compound face's rates, though it would soon cover the face, so such growth may be false. The precursor's carbon has no sink in the model's main runs, so any that stays shuts the face, and limits the growth by assumption. A lack of deposition by the precursor alone, or a window's upper end, is therefore no sign that it's stable. In the other limit, if its carbon can also become graphite with no barrier, which may be too easy, the precursor alone first goes on depositing at 175 °C in rev-vdW-DF2. Only bare C atoms and chains become graphite, so any other fragments can jam the face, and delay that by over 100 K. ", "rev-vdW-DF2": {"outcomes": {"50 to 100 °C": "no growth of TiSi2, with solid Si3N4 favoured", "125 °C": "no growth of TiSi2, with solid SiC favoured", "150 °C": "no growth of TiSi2, with solid Si3N4 favoured", "175 to 200 °C": "no growth of TiSi2, with solid SiC favoured", "225 to 250 °C": "no growth of TiSi2, with solid Si3N4 favoured", "275 to 350 °C": "no growth of TiSi2, with solid Si3N4 favoured; the precursor by itself deposits more if its residues can form TiC", "375 °C": "self-limited growth, with solid Si3N4 favoured; the precursor by itself deposits more if its residues can form TiC", "400 to 500 °C": "self-limited growth, with solid SiC favoured; the precursor by itself deposits more if its residues can form TiC", "525 to 650 °C": "no growth of TiSi2, with solid SiC favoured; the precursor by itself deposits more if its residues can form TiC"}, "°C": [100, 150, 200, 250, 300, 350, 400], "Ti in a cycle": [0, 0, 0, 0.0057, 0.024, 0.088, 0.26], "Si in a cycle": [0, 0, 0.0057, 0.011, 0.048, 0.18, 0.52], "Ti from the precursor alone, with no sink for its carbon": [0, 0.03, 0.018, 0.011, 0.006, 0.0079, 0.0077], "the same if its residues can form solids": [0, 0.03, 0.015, 0.06, 0.38, 4.2, 14], "Ti from the precursor alone, if its residues can form solids, and its carbon graphite, with no barrier": [0, 0.057, 0.075, 0.14, 0.98, 10, 40], "still_changing_in_the_last_cycle": "200, 275 to 325 and 425 to 650 °C", "earlier_cycles_that_did_grow_where_the_last_doesn't,_if_ten_or_more": {"325 °C": 15, "350 °C": 26}, "C left in broken ligands by its first dose": [8.8, 7.8, 6.6, 4.4, 2.3, 2.3, 2.3], "at_350_°C_where_the_cycles_give_no_growth": {"left_on_each_nm2": {"Si*": 15, "C*": 2.7, "N*": 1.3, "Cl*": 0.1}, "most_limiting_step": "Ti(N(CH3)2)2Cl2* → Ti(N(CH3)2)2Cl* + Cl*, in the dose and purge of Ti(N(CH3)2)2Cl2. Its barrier on the bare face is 0.13 eV. Made ten times faster both ways, it raises the growth a few cycles later from 0.088 to 0.34, the most of 15 tried that pile up no residue. Over the last 20 of 200 more cycles the mean growth is 0.3 with that haste, and 0.083 without."}}, "r²SCAN+rVV10": {"outcomes": {"50 °C": "no growth of TiSi2, with solid TiN favoured", "75 to 300 °C": "no growth of TiSi2, with solid Si3N4 favoured", "325 to 375 °C": "no growth of TiSi2, with solid Si3N4 favoured; the precursor by itself deposits more if its residues can form TiC", "400 to 425 °C": "self-limited growth, with solid Si3N4 favoured; the precursor by itself deposits more if its residues can form TiC", "450 to 550 °C": "self-limited growth, with solid SiC favoured; the precursor by itself deposits more if its residues can form TiC", "575 to 650 °C": "no growth of TiSi2, with solid SiC favoured; the precursor by itself deposits more if its residues can form TiC"}, "°C": [100, 150, 200, 250, 300, 350, 400], "Ti in a cycle": [0, 0, 0, 0, 0.0083, 0.045, 0.21], "Si in a cycle": [0, 0, 0, 0.0094, 0.017, 0.089, 0.43], "Ti from the precursor alone, with no sink for its carbon": [0, 0, 0.025, 0, 0, 0, 0.0097], "the same if its residues can form solids": [0, 0, 0.025, 0.043, 0.12, 0.56, 4.9], "Ti from the precursor alone, if its residues can form solids, and its carbon graphite, with no barrier": [0, 0, 0.074, 0, 0.36, 2.1, 12], "still_changing_in_the_last_cycle": "250, 300, 375 to 400 and 450 to 650 °C", "earlier_cycles_that_did_grow_where_the_last_doesn't,_if_ten_or_more": {"375 °C": 19}, "C left in broken ligands by its first dose": [5.7, 9.2, 8.6, 5.2, 2.6, 2.3, 2.3], "at_375_°C_where_the_cycles_give_no_growth": {"left_on_each_nm2": {"Si*": 15, "C*": 3.0, "N*": 1.5, "Cl*": 0.18}, "most_limiting_step": "N(CH3)2* → CH3NCH2* + H*, in the dose and purge of Ti(N(CH3)2)2Cl2. Its barrier on the bare face is 1.45 eV. Made ten times faster both ways, it raises the growth a few cycles later from 0.093 to 0.29, the most of 16 tried that pile up no residue. Over the last 20 of 200 more cycles the mean growth is 0.16 with that haste, and 0.068 without."}}, "optB88-vdW": {"outcomes": {"50 to 250 °C": "no growth of TiSi2, with solid Si3N4 favoured", "275 to 350 °C": "no growth of TiSi2, with solid Si3N4 favoured; the precursor by itself deposits more if its residues can form TiC", "375 to 425 °C": "self-limited growth, with solid Si3N4 favoured; the precursor by itself deposits more if its residues can form TiC", "450 to 575 °C": "self-limited growth, with solid SiC favoured; the precursor by itself deposits more if its residues can form TiC", "600 to 650 °C": "no growth of TiSi2, with solid SiC favoured; the precursor by itself deposits more if its residues can form TiC"}, "°C": [100, 150, 200, 250, 300, 350, 400], "Ti in a cycle": [0, 0, 0, 0.0054, 0.028, 0.11, 0.21], "Si in a cycle": [0, 0, 0, 0.011, 0.055, 0.23, 0.41], "Ti from the precursor alone, with no sink for its carbon": [0, 0.02, 0.015, 0, 0.023, 0.02, 0.011], "the same if its residues can form solids": [0, 0.024, 0.022, 0.051, 0.93, 4.8, 22], "Ti from the precursor alone, if its residues can form solids, and its carbon graphite, with no barrier": [0, 0.027, 0.014, 0.15, 2.1, 12, 57], "still_changing_in_the_last_cycle": "300 to 400 and 450 to 650 °C", "earlier_cycles_that_did_grow_where_the_last_doesn't,_if_ten_or_more": {"325 °C": 29, "350 °C": 63}, "C left in broken ligands by its first dose": [6.9, 7.3, 5.6, 5.2, 2.4, 2.3, 2.3], "at_350_°C_where_the_cycles_give_no_growth": {"left_on_each_nm2": {"Si*": 15, "C*": 2.7, "N*": 1.4, "Cl*": 0.06}, "most_limiting_step": "Ti(N(CH3)2)2Cl2* → Ti(N(CH3)2)2Cl* + Cl*, in the dose and purge of Ti(N(CH3)2)2Cl2. Its barrier on the bare face is 0.13 eV. Made ten times faster both ways, it raises the growth a few cycles later from 0.11 to 0.25, the most of 18 tried that pile up no residue. Over the last 20 of 200 more cycles the mean growth is 0.16 with that haste, and 0.072 without."}}, "RPBE": {"outcomes": {"50 to 650 °C": "no growth of TiSi2"}, "°C": [100, 150, 200, 250, 300, 350, 400], "Ti in a cycle": [0, 0, 0, 0, 0, 0, 0], "Si in a cycle": [0, 0, 0, 0, 0, 0.0097, -0.0087], "Ti from the precursor alone, with no sink for its carbon": [0, 0, 0, 0, 0, 0, 0], "Ti from the precursor alone, if its residues can form solids, and its carbon graphite, with no barrier": [0, 0, 0, 0, 0, 0, 0], "still_changing_in_the_last_cycle": "400 and 475 to 525 °C", "C left in broken ligands by its first dose": [0, 0, 0, 0, 0, 0, 0], "at_400_°C_where_the_cycles_give_no_growth": {"left_on_each_nm2": {"Si*": 4.1}}}, "rev-vdW-DF2, if every adsorbate crowds every other": {"50 to 125 °C": "no growth of TiSi2, with solid C favoured", "150 °C": "no growth of TiSi2, with solid Si3N4 favoured", "175 to 200 °C": "no growth of TiSi2, with solid C favoured", "225 to 300 °C": "no growth of TiSi2, with solid Si3N4 favoured", "325 °C": "no growth of TiSi2, with solid SiC favoured", "350 to 500 °C": "no growth of TiSi2", "525 to 650 °C": "no growth of TiSi2; the precursor by itself deposits more if its residues can form TiC"}, "rev-vdW-DF2, if a metal atom can join or leave the film with one halogen, as at a kink": {"50 to 100 °C": "no growth of TiSi2, with solid Si3N4 favoured", "125 °C": "no growth of TiSi2, with solid SiC favoured", "150 °C": "no growth of TiSi2, with solid Si3N4 favoured", "175 °C": "no growth of TiSi2, with solid SiC favoured", "200 to 250 °C": "no growth of TiSi2, with solid Si3N4 favoured", "275 to 350 °C": "no growth of TiSi2, with solid Si3N4 favoured; the precursor by itself deposits more if its residues can form TiC", "375 °C": "self-limited growth, with solid Si3N4 favoured; the precursor by itself deposits more if its residues can form TiC", "400 to 500 °C": "self-limited growth, with solid SiC favoured; the precursor by itself deposits more if its residues can form TiC", "525 to 650 °C": "no growth of TiSi2, with solid SiC favoured; the precursor by itself deposits more if its residues can form TiC"}}, "one_simulated_cycle": {"about": "Cycle 100 of rev-vdW-DF2's simulation at 400 °C, on each nm². Only the largest amounts are given.", "doses": [{"dose": "Ti(N(CH3)2)2Cl2", "gases_given_off_less_taken_up": {"CH3NCH2(g)": 0.53, "SiCl2(g)": 0.29, "H2(g)": 0.27, "Ti(N(CH3)2)2Cl2(g)": -0.26}, "left_after_its_purge": {"Si*": 14, "C*": 2.9, "N*": 1.0}, "change_in_solids": {"TiSi2(s)": 0.26}}, {"dose": "SiH3Cl", "gases_given_off_less_taken_up": {"H2(g)": 2.3, "SiH3Cl(g)": -1.6, "SiCl2(g)": 0.74}, "left_after_its_purge": {"Si*": 15, "C*": 2.9, "N*": 1.0, "Cl*": 0.067}, "change_in_solids": {}}]}, "simulated_window_up_to_400_°C": {"rev-vdW-DF2": "none", "r²SCAN+rVV10": "none", "optB88-vdW": "none", "RPBE": "none", "agreement": "No functional has one.", "rev-vdW-DF2, if every adsorbate crowds every other": "none", "rev-vdW-DF2, if a metal atom can join or leave the film with one halogen, as at a kink": "none", "self-limited growth, without the window's other conditions": {"rev-vdW-DF2": "375 to 400 °C", "r²SCAN+rVV10": "400 °C", "optB88-vdW": "375 to 400 °C", "RPBE": "none"}}}